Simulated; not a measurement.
{"material": "amorphous Ti₀.₇Si₀.₃O₂ on monolayer WS₂", "family": "amorphous insulators on monolayer channels", "design": {"channel": "WS2", "host": "Ti", "guest": "Si", "share": 0.3, "nitrogen": 0}, "what": "one periodic stack of amorphous Ti₀.₇Si₀.₃O₂ and monolayer WS₂, with two interfaces", "formula": "Ti28W12H8O84S24Si12", "method": "A stack is periodic, with one perfect trigonal prismatic sheet of 12 formula units between the two faces of a film of the insulator. The film was melted and quenched alone by the learned potential PET-MAD, with every mass set to 25 u, and four hydrogens on each face, which extra anions balance (two H₂O in an oxide). Restraints kept it within 21 Å, the anions apart, and each hydrogen on an anion near its face. That potential, with D3's dispersion, laid the sheet on the film and set the stack's height. Then r²SCAN+rVV10 relaxed its atoms for up to about eight steps at Γ, and r²SCAN at one other k-point lined up the sheet and the film's middle by the potentials at their atoms. The insulator's edges are medians over 6 cells of the glass alone, which PET-MAD quenched and r²SCAN relaxed. They are from PBE0 with 1/ε∞ of exact exchange, in one snapshot of PET-MAD's zero-point and 300 K vibrations. The sheet is cut from the 2H crystal, as r²SCAN+rVV10 relaxes that. Its edges are the free sheet's in HSE06, each moved as spin–orbit coupling moves r²SCAN's. The code is our DFT code, but for the crystal, the spin–orbit shifts and the glass's ε∞, which are VASP's.", "check_against_measurements": {"summary": "This method failed its check, against 20 barriers for holes by photoemission on MoS₂ and WS₂ of one or more layers. A change of insulator was 1.31 eV off (root mean square), where 0.5 was allowed and predicting no change gives 1.28. The values were 1.0 eV off, and the worst, one each of TiO₂ and ZnO, 2.5 eV. Three changes of channel on silica were 0.95 eV off, against 0.57. Six conduction edges by internal photoemission were from 0.4 eV too low to 1.4 eV too high. These figures are from before hydrogen was tethered to the anions in the melt. The channel's gap, which the barrier for electrons subtracts, is unchecked, as are the density, the permittivity and the bonds.", "properties": {}}, "caveats": ["The barriers rest on the dipoles of the film's faces, which the potential and the assumed amount of hydrogen set, and the standard errors leave that out. The potential feels no long-range field, and nothing keeps a film unpolarised. So a stack's barriers are for the film's middle, between faces whose own can differ by 2 eV. An insulator that is grown on a sheet may meet it quite differently, and its screening of the sheet's gap isn't included.", "A stack has a gap if r²SCAN gives it over 0.3 eV at its one k-point. The others are averaged in, and the mean is unsound if they are the majority.", "By our own rule, a cell is partly crystallised if its cations' strongest Bragg peak is over half a perfect crystal's. Glassy ones have 0.15 to 0.4 of it, and some lie between.", "The hybrid's gaps of these glasses can miss those of real films by about 2 eV either way. Silica's is 9.9 eV against a measured 8.9 (Afanas'ev and Stesmans, 2000).", "The quick quench leaves defects in some films, such as molecules of water, or silicon with under four anions."], "this_stack": {"electron_barrier_ev": 0.163, "hole_barrier_ev": 3.649, "r2scan_gap_at_one_k_point_ev": 1.212}, "mean_of_all_stacks": {"electron_barrier_ev": 0.587, "hole_barrier_ev": 3.224, "percent_with_a_gap": 100.0}, "partly_crystallised": false, "strongest_bragg_peak_of_the_cations": 0.233, "closest_pair_across_without_hydrogen": {"atoms": "S–O", "angstrom": 2.93}, "hydrogens_on_no_anion": 0, "oxygens_with_two_or_more_hydrogens": 1, "silicons_with_under_four_anions": 0, "quench_ps": 13.8, "structure_from_learned_potential": {"lattice_angstrom": [[10.97, 0.0, 0.0], [-5.485, 9.5, 0.0], [0.0, 0.0, 25.87]], "sites_fractional": [["W", 0.173, 0.6749, 0.0499], ["S", 0.8408, 0.3423, 0.9901], ["S", 0.8404, 0.3426, 0.1105], ["W", 0.3407, 0.0094, 0.0501], ["S", 0.0068, 0.6762, 0.9895], ["S", 0.0077, 0.6757, 0.1104], ["W", 0.1743, 0.1757, 0.0504], ["S", 0.8424, 0.8447, 0.9914], ["S", 0.8423, 0.8437, 0.1105], ["W", 0.3398, 0.5083, 0.05], ["S", 0.0075, 0.1758, 0.9902], ["S", 0.0074, 0.176, 0.1108], ["W", 0.5068, 0.842, 0.05], ["S", 0.1735, 0.5084, 0.9896], ["S", 0.1743, 0.5099, 0.1106], ["W", 0.5076, 0.3429, 0.0502], ["S", 0.174, 0.0092, 0.9899], ["S", 0.1749, 0.0093, 0.1108], ["W", 0.6743, 0.6756, 0.0505], ["S", 0.3404, 0.342, 0.9897], ["S", 0.3407, 0.3428, 0.1105], ["W", 0.841, 0.0101, 0.0507], ["S", 0.5077, 0.6755, 0.9899], ["S", 0.5059, 0.6752, 0.1098], ["W", 0.6734, 0.1756, 0.0503], ["S", 0.3399, 0.8418, 0.9897], ["S", 0.3401, 0.842, 0.1097], ["W", 0.8402, 0.5095, 0.0502], ["S", 0.5074, 0.1758, 0.9897], ["S", 0.5071, 0.1762, 0.1103], ["W", 0.0086, 0.8428, 0.0505], ["S", 0.674, 0.5095, 0.99], ["S", 0.6741, 0.5097, 0.1108], ["W", 0.0077, 0.3425, 0.0504], ["S", 0.6741, 0.009, 0.9899], ["S", 0.6727, 0.0085, 0.1105], ["Si", 0.8647, 0.5941, 0.3302], ["O", 0.1401, 0.7398, 0.7338], ["O", 0.767, 0.2123, 0.5552], ["Ti", 0.6392, 0.6568, 0.8374], ["O", 0.5251, 0.1642, 0.805], ["Ti", 0.6992, 0.7542, 0.6012], ["O", 0.1979, 0.3154, 0.4117], ["O", 0.3637, 0.5906, 0.592], ["O", 0.2542, 0.5988, 0.6772], ["O", 0.4148, 0.1835, 0.6406], ["Ti", 0.9489, 0.2661, 0.5725], ["O", 0.8544, 0.1735, 0.4118], ["O", 0.9916, 0.8409, 0.8725], ["Si", 0.3611, 0.8582, 0.2401], ["Ti", 0.3069, 0.5172, 0.4357], ["Ti", 0.5978, 0.1115, 0.5264], ["O", 0.6607, 0.5108, 0.8222], ["O", 0.1323, 0.1025, 0.5917], ["O", 0.2693, 0.5857, 0.7734], ["O", 0.1954, 0.7777, 0.2222], ["O", 0.1284, 0.2069, 0.3168], ["O", 0.846, 0.7323, 0.3224], ["O", 0.9566, 0.6243, 0.8213], ["O", 0.2179, 0.0865, 0.3711], ["O", 0.8126, 0.631, 0.7327], ["O", 0.6097, 0.6901, 0.7607], ["O", 0.3355, 0.2673, 0.823], ["O", 0.0036, 0.6272, 0.2961], ["Ti", 0.5667, 0.3314, 0.3445], ["O", 0.5916, 0.0009, 0.4681], ["O", 0.0627, 0.6613, 0.5009], ["O", 0.9018, 0.1508, 0.6272], ["Ti", 0.168, 0.9276, 0.7251], ["O", 0.3111, 0.1115, 0.7362], ["Si", 0.3011, 0.5773, 0.8361], ["O", 0.6756, 0.7238, 0.203], ["Ti", 0.0818, 0.6035, 0.7843], ["O", 0.608, 0.6704, 0.5428], ["Ti", 0.1693, 0.2584, 0.8217], ["O", 0.198, 0.4175, 0.8558], ["O", 0.8961, 0.575, 0.3902], ["Si", 0.0574, 0.9342, 0.6028], ["O", 0.6329, 0.7408, 0.2981], ["O", 0.6187, 0.4517, 0.4035], ["O", 0.6641, 0.2584, 0.3873], ["O", 0.8979, 0.4028, 0.4619], ["O", 0.5957, 0.2519, 0.4907], ["O", 0.7134, 0.6977, 0.9014], ["Si", 0.1801, 0.7748, 0.5405], ["Ti", 0.265, 0.4364, 0.7161], ["O", 0.4618, 0.6348, 0.8512], ["Ti", 0.4224, 0.5275, 0.5385], ["O", 0.4421, 0.0043, 0.3947], ["O", 0.2236, 0.6644, 0.8578], ["O", 0.4233, 0.759, 0.2237], ["Ti", 0.516, 0.6674, 0.2401], ["O", 0.0485, 0.9239, 0.7738], ["O", 0.9174, 0.9712, 0.2656], ["O", 0.1389, 0.3237, 0.2229], ["O", 0.6212, 0.1179, 0.6659], ["Ti", 0.7297, 0.831, 0.3611], ["O", 0.2617, 0.5092, 0.5001], ["Ti", 0.4461, 0.2563, 0.771], ["O", 0.2463, 0.3431, 0.6562], ["O", 0.3499, 0.9253, 0.6721], ["Ti", 0.3485, 0.7906, 0.7162], ["Ti", 0.6803, 0.8891, 0.7638], ["O", 0.6527, 0.9447, 0.3647], ["O", 0.6595, 0.8913, 0.617], ["O", 0.076, 0.4363, 0.5989], ["O", 0.3231, 0.8526, 0.5053], ["O", 0.2043, 0.7064, 0.5918], ["O", 0.47, 0.5118, 0.4631], ["O", 0.452, 0.0119, 0.2132], ["Ti", 0.0391, 0.0123, 0.3215], ["Ti", 0.7256, 0.3908, 0.4501], ["O", 0.9366, 0.4538, 0.756], ["O", 0.3912, 0.3601, 0.5617], ["O", 0.4052, 0.3535, 0.3472], ["O", 0.8074, 0.0058, 0.7192], ["O", 0.3571, 0.8745, 0.3022], ["O", 0.1321, 0.8817, 0.5617], ["O", 0.5294, 0.8454, 0.7151], ["Ti", 0.299, 0.2442, 0.6148], ["O", 0.4088, 0.4832, 0.2361], ["O", 0.0898, 0.9198, 0.6635], ["O", 0.944, 0.7523, 0.2236], ["O", 0.7969, 0.8552, 0.8161], ["O", 0.4772, 0.0369, 0.58], ["Ti", 0.6202, 0.56, 0.7171], ["Si", 0.0722, 0.767, 0.2591], ["O", 0.9135, 0.965, 0.3722], ["Ti", 0.7363, 0.0407, 0.66], ["Si", 0.6315, 0.5712, 0.4449], ["O", 0.6266, 0.985, 0.8073], ["O", 0.6865, 0.7208, 0.4172], ["O", 0.4225, 0.9469, 0.8724], ["Ti", 0.6605, 0.084, 0.4037], ["O", 0.1957, 0.7766, 0.4097], ["O", 0.6311, 0.6186, 0.652], ["O", 0.1355, 0.9099, 0.2965], ["Si", 0.2445, 0.2491, 0.3639], ["Ti", 0.7958, 0.5003, 0.7755], ["O", 0.4021, 0.7052, 0.42], ["O", 0.7202, 0.4591, 0.3077], ["O", 0.4213, 0.433, 0.7354], ["Ti", 0.0478, 0.6095, 0.4334], ["Ti", 0.0004, 0.3065, 0.4452], ["O", 0.7342, 0.5473, 0.4832], ["Si", 0.221, 0.5786, 0.6143], ["Ti", 0.8118, 0.7869, 0.2524], ["Si", 0.9676, 0.9277, 0.8262], ["O", 0.4566, 0.1563, 0.3115], ["Ti", 0.3258, 0.9964, 0.3409], ["Si", 0.4903, 0.0043, 0.8145], ["O", 0.1374, 0.2969, 0.7565], ["O", 0.0071, 0.2418, 0.5082], ["O", 0.8894, 0.8465, 0.5943], ["Si", 0.4673, 0.0688, 0.6409], ["Ti", 0.3742, 0.8474, 0.439], ["O", 0.3644, 0.8951, 0.777], ["O", 0.0278, 0.0891, 0.8443], ["O", 0.1239, 0.4969, 0.4146], ["O", 0.6198, 0.382, 0.7356], ["H", 0.3059, 0.4215, 0.2293], ["H", 0.1175, 0.2789, 0.257], ["H", 0.0897, 0.3754, 0.2208], ["H", 0.4753, 0.0894, 0.2364], ["H", 0.4849, 0.9785, 0.9017], ["H", 0.2838, 0.765, 0.8658], ["H", 0.8153, 0.7389, 0.9036], ["H", 0.9875, 0.7548, 0.8582]]}, "structure_after_r2scan": {"lattice_angstrom": [[10.97, 0.0, 0.0], [-5.485, 9.5, 0.0], [0.0, 0.0, 25.87]], "sites_fractional": [["W", 0.1844, 0.6821, 0.049], ["S", 0.8516, 0.3495, 0.9888], ["S", 0.8519, 0.3493, 0.1102], ["W", 0.3519, 0.0169, 0.0494], ["S", 0.0177, 0.6828, 0.9885], ["S", 0.0189, 0.6824, 0.1098], ["W", 0.1849, 0.1827, 0.0494], ["S", 0.8528, 0.851, 0.9901], ["S", 0.8536, 0.851, 0.11], ["W", 0.3509, 0.5158, 0.049], ["S", 0.0184, 0.1829, 0.9886], ["S", 0.0189, 0.1834, 0.1103], ["W", 0.5186, 0.8495, 0.0494], ["S", 0.1846, 0.5158, 0.9883], ["S", 0.185, 0.5165, 0.11], ["W", 0.5185, 0.3498, 0.0492], ["S", 0.1852, 0.0164, 0.9886], ["S", 0.1859, 0.0167, 0.1104], ["W", 0.6851, 0.6827, 0.0499], ["S", 0.3514, 0.3493, 0.9884], ["S", 0.3516, 0.3496, 0.1099], ["W", 0.8521, 0.0174, 0.0497], ["S", 0.5189, 0.6828, 0.9889], ["S", 0.5162, 0.6816, 0.1096], ["W", 0.685, 0.1827, 0.0495], ["S", 0.3521, 0.8495, 0.9889], ["S", 0.3509, 0.8491, 0.1093], ["W", 0.8516, 0.516, 0.0495], ["S", 0.5188, 0.1831, 0.9885], ["S", 0.5186, 0.1839, 0.1098], ["W", 0.0197, 0.8501, 0.0496], ["S", 0.6854, 0.5163, 0.9892], ["S", 0.6849, 0.5156, 0.1104], ["W", 0.0186, 0.3496, 0.0494], ["S", 0.6852, 0.0162, 0.9887], ["S", 0.6847, 0.0161, 0.1104], ["Si", 0.8646, 0.585, 0.3305], ["O", 0.1297, 0.7334, 0.7335], ["O", 0.768, 0.2047, 0.556], ["Ti", 0.6272, 0.6488, 0.8358], ["O", 0.5218, 0.1698, 0.8061], ["Ti", 0.6982, 0.7519, 0.6026], ["O", 0.1992, 0.3117, 0.4124], ["O", 0.3648, 0.5867, 0.5925], ["O", 0.2439, 0.5913, 0.6758], ["O", 0.4118, 0.1771, 0.64], ["Ti", 0.9508, 0.2581, 0.5716], ["O", 0.8577, 0.1687, 0.4112], ["O", 0.9866, 0.8452, 0.8735], ["Si", 0.369, 0.8654, 0.2402], ["Ti", 0.3106, 0.5148, 0.4363], ["Ti", 0.599, 0.106, 0.5264], ["O", 0.637, 0.4957, 0.8169], ["O", 0.1306, 0.0994, 0.5918], ["O", 0.2613, 0.5856, 0.7716], ["O", 0.202, 0.7646, 0.2259], ["O", 0.1317, 0.2059, 0.3173], ["O", 0.841, 0.7189, 0.3212], ["O", 0.9405, 0.6184, 0.8203], ["O", 0.221, 0.0838, 0.3712], ["O", 0.8078, 0.6266, 0.7322], ["O", 0.6074, 0.6894, 0.7605], ["O", 0.3275, 0.2703, 0.8244], ["O", 0.0073, 0.6192, 0.2988], ["Ti", 0.5683, 0.3253, 0.3455], ["O", 0.5972, 0.9965, 0.4693], ["O", 0.0608, 0.6586, 0.5005], ["O", 0.9078, 0.1469, 0.6274], ["Ti", 0.1732, 0.9314, 0.729], ["O", 0.3107, 0.1192, 0.7371], ["Si", 0.292, 0.5782, 0.8345], ["O", 0.6812, 0.7091, 0.2025], ["Ti", 0.0698, 0.6007, 0.7847], ["O", 0.6122, 0.6693, 0.5431], ["Ti", 0.1607, 0.2583, 0.8222], ["O", 0.1865, 0.4193, 0.8539], ["O", 0.8941, 0.5666, 0.391], ["Si", 0.0582, 0.9323, 0.6058], ["O", 0.6405, 0.7482, 0.2954], ["O", 0.6199, 0.4453, 0.4044], ["O", 0.6661, 0.2538, 0.3888], ["O", 0.8995, 0.3961, 0.4627], ["O", 0.5967, 0.2469, 0.4917], ["O", 0.7093, 0.6881, 0.8974], ["Si", 0.1776, 0.7725, 0.5403], ["Ti", 0.2586, 0.433, 0.716], ["O", 0.4532, 0.6366, 0.8491], ["Ti", 0.4264, 0.5256, 0.5393], ["O", 0.443, 0.0019, 0.3968], ["O", 0.2135, 0.666, 0.8544], ["O", 0.4521, 0.7878, 0.2209], ["Ti", 0.5236, 0.6768, 0.2374], ["O", 0.0472, 0.9244, 0.7755], ["O", 0.9275, 0.9656, 0.2628], ["O", 0.1263, 0.3534, 0.2317], ["O", 0.618, 0.1129, 0.6657], ["Ti", 0.7324, 0.8261, 0.3595], ["O", 0.2656, 0.5085, 0.5008], ["Ti", 0.4438, 0.2645, 0.7729], ["O", 0.2454, 0.3405, 0.6557], ["O", 0.3457, 0.9172, 0.6694], ["Ti", 0.3346, 0.7809, 0.7147], ["Ti", 0.6674, 0.8866, 0.7656], ["O", 0.6527, 0.9381, 0.3663], ["O", 0.6561, 0.8876, 0.6189], ["O", 0.0757, 0.4306, 0.5964], ["O", 0.3196, 0.8539, 0.5046], ["O", 0.2047, 0.701, 0.5898], ["O", 0.4733, 0.5093, 0.4633], ["O", 0.4359, 0.0199, 0.2142], ["Ti", 0.0449, 0.0116, 0.3187], ["Ti", 0.7273, 0.3851, 0.4508], ["O", 0.9275, 0.4478, 0.7561], ["O", 0.3919, 0.3568, 0.5616], ["O", 0.4082, 0.3512, 0.3485], ["O", 0.7944, 0.0052, 0.7208], ["O", 0.3683, 0.8768, 0.303], ["O", 0.1283, 0.8759, 0.564], ["O", 0.5124, 0.8303, 0.7185], ["Ti", 0.2977, 0.2408, 0.615], ["O", 0.3976, 0.497, 0.2418], ["O", 0.0962, 0.9241, 0.6662], ["O", 0.9505, 0.742, 0.2249], ["O", 0.7897, 0.8533, 0.8155], ["O", 0.4765, 0.0308, 0.5793], ["Ti", 0.6153, 0.5574, 0.7175], ["Si", 0.0778, 0.7577, 0.2609], ["O", 0.9159, 0.9585, 0.369], ["Ti", 0.7388, 0.0423, 0.6592], ["Si", 0.6346, 0.5675, 0.4448], ["O", 0.6023, 0.9748, 0.808], ["O", 0.6903, 0.7158, 0.4162], ["O", 0.3888, 0.9425, 0.8679], ["Ti", 0.6623, 0.0777, 0.4047], ["O", 0.1946, 0.7709, 0.4087], ["O", 0.6242, 0.6136, 0.6518], ["O", 0.1392, 0.9023, 0.2978], ["Si", 0.2472, 0.2458, 0.3645], ["Ti", 0.7853, 0.4916, 0.774], ["O", 0.4033, 0.7022, 0.42], ["O", 0.7227, 0.4476, 0.3081], ["O", 0.4156, 0.4348, 0.7371], ["Ti", 0.0475, 0.6036, 0.4335], ["Ti", 0.0031, 0.3009, 0.4449], ["O", 0.7368, 0.5432, 0.4834], ["Si", 0.2193, 0.5729, 0.6127], ["Ti", 0.8179, 0.779, 0.2507], ["Si", 0.9601, 0.928, 0.8265], ["O", 0.4573, 0.1523, 0.3126], ["Ti", 0.3273, 0.9913, 0.3417], ["Si", 0.4716, 0.0048, 0.8127], ["O", 0.1311, 0.2941, 0.7558], ["O", 0.0093, 0.2334, 0.5077], ["O", 0.889, 0.8445, 0.5986], ["Si", 0.4642, 0.0625, 0.6401], ["Ti", 0.3702, 0.8424, 0.4387], ["O", 0.3491, 0.9059, 0.7714], ["O", 0.0163, 0.0892, 0.8436], ["O", 0.1258, 0.4932, 0.4156], ["O", 0.6113, 0.3778, 0.7316], ["H", 0.2931, 0.4421, 0.236], ["H", 0.1034, 0.2968, 0.263], ["H", 0.0779, 0.4061, 0.2336], ["H", 0.4617, 0.0978, 0.2374], ["H", 0.4337, 0.9847, 0.9002], ["H", 0.2696, 0.7669, 0.8641], ["H", 0.81, 0.7489, 0.9031], ["H", 0.9792, 0.7568, 0.8613]]}, "definitions": "The barrier for holes is the channel's valence edge less the insulator's, and that for electrons is the insulator's conduction edge less the channel's. By our own rule, the glass's valence edge passes over one filled level for every 20 anions, which in oxides usually puts it 0.2 to 0.7 eV under the highest, and with nitrogen can put it further. Its conduction edge passes over up to as many empty levels that are spread over fewer than ten atoms.", "run_times": ["r²SCAN and HSE06 on the channel in our DFT code, 2 runs (3 to 12 atoms): 22 to 28 s each on 16 vCPUs (AMD EPYC, Intel Xeon).", "melt, quench and vibrations of the glass with PET-MAD, 6 runs (108 atoms): 1,566 to 6,342 s each on 4 vCPUs (AMD EPYC, Intel Xeon).", "r²SCAN relaxation of the glass in our DFT code, 6 runs (108 atoms): 240 to 844 s each on 16 vCPUs (AMD EPYC, Intel Xeon).", "levels of the glass in our DFT code, once with HSE06 and twice with dielectric-dependent PBE0, 6 runs (108 atoms): 323 to 597 s each on 16 vCPUs (AMD EPYC, Intel Xeon).", "melt and quench of the film with PET-MAD, 16 runs (132 atoms): 2,001 to 2,601 s each on 4 vCPUs (AMD EPYC).", "relaxation of the sheet on the film with PET-MAD and D3, 16 runs (168 atoms): 428 to 1,498 s each on 4 vCPUs (AMD EPYC).", "r²SCAN+rVV10 relaxation of the stack in our DFT code, 16 runs (168 atoms): 64 to 154 s each on 16 vCPUs (AMD EPYC, Intel Xeon)."]}